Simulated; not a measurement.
{"formula": "Cu2ZrTe2Se", "space_group": "C2/m", "property": "Seebeck coefficient against doping and temperature", "of": {"carriers": "electrons"}, "method": {"name": "Boltzmann equation at a constant relaxation time, on r²SCAN's bands with spin–orbit coupling", "program": "The DFT code and BoltzTraP2 26.3.1", "known_error": "In our tests on 18 doped crystals with gaps under 1 eV in r²SCAN, it missed 76 measured coefficients by 24 μV/K in the median, and nine in ten by under 100. Our checks add no k-points between the lines that a note describes, so a value can occasionally be off by several times what they show, above all where many bands cross near an edge, as in a supercell."}, "notes": ["The undoped values hang on the gap, and the coefficient above all on the assumption that electrons and holes have the same relaxation time.", "Each mass is that of one parabolic band with as many electrons and the same conductivity or Seebeck coefficient. Those are of the electrons alone, and count the undoped crystal's own among them.", "The values without an axis are for grains of all orientations side by side. In so low a symmetry the axes are the conductivity's principal ones, which are found anew at each doping and temperature.", "While one sign of carrier conducts, the coefficient depends on how the relaxation time changes with energy, and not on its length. The second set of values has scattering in proportion to the density of states, which in doped crystals missed measurements by more, nearly always falling short, and sometimes had the wrong sign.", "The highest power factor is sought among the dopings of 10¹⁷ to 10²¹ per cm³ that give the coefficient the carriers' own sign, and leave the Fermi level within 0.5 eV of the gap.", "Doping only moves the Fermi level in the static crystal's bands, which is crude at 10²¹ per cm³. Phonon drag and polarons are left out, and whether the crystal can be so doped or so heated isn't calculated.", "The remaining notes are on the crystal's structure and ground state.", "r²SCAN puts Cu's and Ag's filled d levels too high, so such a compound's gap is typically 0.6 to 1.1 eV too narrow, and can close."], "caution": "Some of these results are doubtful; see the notes after them.", "values": {"net_doping_per_cm3": [1e+18, 1e+19, 1e+20, 1e+21], "seebeck_coefficient_microvolt_per_K": {"300 K": [-448, -327, -142, -16], "600 K": [59, -171, -209, -49], "900 K": [54, 4, -201, -82]}, "seebeck_coefficient_with_scattering_by_density_of_states_microvolt_per_K": {"300 K": [-257, -293, -111, -4], "600 K": [194, 46, -159, -10], "900 K": [134, 117, -91, -26]}, "seebeck_coefficient_by_axis_microvolt_per_K": {"best conducting": {"300 K": [-443, -325, -142, -18], "600 K": [66, -166, -212, -44], "900 K": [54, 5, -201, -71]}, "second": {"300 K": [-491, -326, -139, -15], "600 K": [185, -276, -199, -56], "900 K": [151, -21, -220, -94]}, "third": {"300 K": [-371, -342, -150, 0], "600 K": [-111, -24, -204, -77], "900 K": [-62, 27, -163, -140]}}, "conductivity_over_relaxation_time_1e18_per_ohm_m_s": {"300 K": [0.037, 0.34, 3.4, 25], "600 K": [0.49, 0.54, 3.3, 24], "900 K": [1.8, 1.7, 3.2, 21]}, "conductivity_over_relaxation_time_by_axis_1e18_per_ohm_m_s": {"best conducting": {"300 K": [0.076, 0.69, 6.9, 59], "600 K": [1.1, 1.1, 6.8, 52], "900 K": [3.8, 3.7, 6.8, 44]}, "second": {"300 K": [0.025, 0.24, 2.4, 13], "600 K": [0.22, 0.31, 2.2, 13], "900 K": [0.85, 0.8, 2.0, 12]}, "third": {"300 K": [0.0094, 0.08, 0.89, 5.2], "600 K": [0.21, 0.18, 0.85, 5.7], "900 K": [0.73, 0.74, 0.93, 6.2]}}, "undoped_seebeck_coefficient_microvolt_per_K": {"300 K": 180, "600 K": 87, "900 K": 59}, "undoped_seebeck_coefficient_with_scattering_by_density_of_states_microvolt_per_K": {"300 K": 389, "600 K": 203, "900 K": 136}, "undoped_seebeck_coefficient_by_axis_microvolt_per_K": {"best conducting": {"300 K": 193, "600 K": 93, "900 K": 59}, "second": {"300 K": 340, "600 K": 211, "900 K": 158}, "third": {"300 K": -80, "600 K": -89, "900 K": -59}}, "undoped_conductivity_over_relaxation_time_1e18_per_ohm_m_s": {"300 K": 0.019, "600 K": 0.51, "900 K": 1.8}, "undoped_conductivity_over_relaxation_time_by_axis_1e18_per_ohm_m_s": {"best conducting": {"300 K": 0.041, "600 K": 1.1, "900 K": 3.8}, "second": {"300 K": 0.009, "600 K": 0.23, "900 K": 0.86}, "third": {"300 K": 0.0077, "600 K": 0.2, "900 K": 0.73}}, "undoped_carriers_of_each_sign_per_cm3": {"300 K": 1.7e+17, "600 K": 5.1e+18, "900 K": 2.2e+19}, "fermi_level_above_the_conduction_band_bottom_eV": {"300 K": [-0.09, -0.03, 0.05, 0.27], "600 K": [-0.15, -0.11, 0.01, 0.26], "900 K": [-0.17, -0.15, -0.04, 0.23]}, "conductivity_mass_in_electron_masses": {"300 K": [0.84, 0.84, 0.83, 1.1], "600 K": [0.86, 0.86, 0.87, 1.2], "900 K": [0.96, 0.96, 0.98, 1.3]}, "seebeck_mass_in_electron_masses": {"300 K": [1.3, 1.3, 1.2, 0.54], "600 K": [1.2, 1.2, 1.2, 0.82], "900 K": [1.1, 1.1, 1.1, 0.96]}, "highest_power_factor_over_relaxation_time_1e10_W_per_m_K2_s": {"300 K": 6.9, "600 K": 16, "900 K": 21}, "doping_at_that_power_factor_per_cm3": {"300 K": 1e+20, "600 K": 2e+20, "900 K": 3e+20}, "seebeck_coefficient_at_that_power_factor_microvolt_per_K": {"300 K": -139, "600 K": -157, "900 K": -154}, "gap_of_these_bands_eV": 0.24}, "structure": {"cell": {"a": 20.004, "b": 4.04, "c": 7.271, "beta": 98.58}, "sites": [["Cu", "4i", 0.0454, 0, 0.1577], ["Cu", "4i", 0.2866, 0, 0.5765], ["Zr", "4i", 0.3583, 0, 0.9504], ["Te", "4i", 0.2496, 0, 0.2191], ["Te", "4i", 0.4184, 0, 0.6298], ["Se", "4i", 0.0812, 0, 0.8535]], "relaxed_in": "r²SCAN", "starting_structure": "a calculated one, made by putting other elements into a structure from the Materials Project or the Crystallography Open Database and relaxing it with the learned potential PET-OMat"}, "ground_state": {"method": "r²SCAN", "program": "dft", "energy_above_hull_meV_per_atom": 0, "magnetic_order": "none"}, "notes_on_the_results": {"notes": ["The undoped crystal's own electrons and holes change the coefficient by 10 μV/K or more up to 10¹⁸ per cm³ at 300 K, up to 10¹⁹ at 600 K and up to 10²⁰ at 900 K, and the second set's often at heavier doping and lower temperature too. Those values, of which some even have their sign reversed, hang on the gap, and on giving electrons and holes the same relaxation time. r²SCAN usually makes a gap too narrow. HSE06 gives these bands a gap of 0.60 eV.", "The bands have a gap of 0.24 eV, against a gap of 0.31 eV without spin–orbit coupling.", "Within 0.3 eV of their bottom, the conduction bands have minima at the zone-boundary point k = (0, 0, 0.5) (one valley). Here k is in the reciprocal axes of the conventional cell. Valleys with a barrier of under 15 meV between them count as one. Where two bands cross, the interpolation can make the crossing look like a valley.", "The sums count the calculated bands' states within 1.2 eV of the band edges, with BoltzTraP2's limit on the Fermi function's argument (fd._FD_XMAX) set to 60. For the second set, our script finds the mean squared velocity at each energy in bins of 0.005 meV, on up to eight randomly shifted k-meshes.", "BoltzTraP2 interpolated the bands from 521 k-points that symmetry leaves distinct, and misses further points near the edges by about 1 meV. The crystal's lattice planes lie up to 9.9 Å apart, so each k-point near a band edge was put on a line of 12 across the zone, at right angles to those planes. As a check, the sums were repeated with lines of half as many, and with a Fourier series that is smoother from one line to the next, and on a coarser mesh of the interpolated bands, each time with other random shifts. That changes the given tables of Seebeck coefficients and conductivities by 3% or less, with a coefficient's size taken as at least 86 μV/K and at most 500."]}, "run_times": {"this_property": ["r²SCAN+SOC single point with band energies, 3 runs (12 atoms, 80 k-points): from 53 s (bands at 40 k-points) to 2.0 min (bands at 172 k-points) on 16 vCPUs (Intel Xeon), summing to 4.3 min.", "r²SCAN+SOC single point with band energies, 2 runs (12 atoms, 80 k-points, bands at 117 k-points): 1.7 to 3.1 min each on 16 vCPUs (Intel Xeon).", "BoltzTraP2, band interpolation and Boltzmann transport, 4 runs (12 atoms, 11 bands): from 8 s (382 irreducible k-points) to 21 s (521 irreducible k-points) on 4 vCPUs (Intel Xeon), summing to 58 s.", "BoltzTraP2, band interpolation and search for valleys (12 atoms, 11 bands, 293 irreducible k-points): 4 s on 4 vCPUs (Intel Xeon).", "Together these used 2.5 vCPU-hours."]}}